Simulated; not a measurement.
{"formula": "Ca2BiSbO6", "space_group": "R3", "property": "phonon spectrum", "method": {"name": "harmonic phonons by finite displacements in r²SCAN", "program": "The DFT code for the forces and phonopy 4.13 for the dynamical matrices, with our own scripts for the force constants, their interpolation and the sums", "known_error": "In our tests of r²SCAN on insulators without moments, the highest optical frequency at Γ, without any longitudinal shift, was typically 1.3% from the measured one (91 crystals) and the entropy at 298 K 1.2% (62), with nine in ten within about 6 and 4%, but one soft polar mode was 30% too low. Those tests had phonopy's usual interpolation, and not this one, which hasn't been tested against measurement. It's least sure for the softest sound waves, which it can make too stiff or too soft, and so for the displacements, above all in layers, chains or molecules."}, "notes": ["The force constants are from frozen waves at 4 distinct wavevectors, on a superlattice that is at least 11 Å across.", "The LO–TO splitting is from Born charges and ε∞ found by perturbation theory with r²SCAN.", "The optical frequencies at Γ are without the shift of the longitudinal modes.", "The sums over the modes are given whether or not the crystal survives to each temperature, and leave out anharmonicity and thermal expansion.", "An instability between the calculated wavevectors could be missed, as could a weak one to a uniform strain.", "The Debye temperature is that of a Debye spectrum with the same mean frequency, and can lie far from the usual one, which rests on the sound waves.", "Wavevectors q are in the reciprocal axes of the conventional cell.", "The vibrations are calculated without spin–orbit coupling, which can shift them with such heavy atoms.", "The remaining notes are on the crystal's structure and ground state.", "With spin–orbit coupling a gap in r²SCAN is usually too narrow, so it needn't be nearer the real one than the gap without."], "values": {"has_imaginary_modes": false, "highest_frequency_cm-1": 665, "optical_frequencies_at_gamma_cm-1": [121, 138, 138, 192, 201, 201, 215, 228, 228, 251, 251, 291, 294, 294, 320, 338, 347, 347, 424, 424, 433, 473, 473, 525, 553, 553, 660], "highest_longitudinal_frequency_at_gamma_cm-1": 662, "frequencies_at_zone_boundary_cm-1": {"q = (1/2, 0, 1/2)": [62, 70, 84, 106, 119, 146, 170, 183, 191, 214, 225, 229, 242, 261, 284, 288, 312, 329, 338, 353, 377, 407, 415, 444, 456, 490, 563, 585, 653, 655], "q = (0, 1/2, 1)": [72, 76, 88, 92, 106, 135, 148, 178, 186, 190, 212, 230, 246, 278, 295, 301, 306, 313, 358, 362, 385, 405, 414, 463, 482, 518, 530, 563, 627, 662], "q = (0, 0, 3/2)": [72, 72, 95, 113, 113, 123, 170, 189, 189, 217, 229, 229, 256, 268, 268, 294, 294, 345, 357, 357, 412, 412, 424, 424, 430, 457, 576, 576, 653, 662]}, "dispersion_cm-1": {"(ζ, 0, 0)": {"ζ = 0": [0, 0, 0, 121, 138, 155, 192, 201, 205, 215, 228, 229, 251, 261, 291, 294, 295, 320, 338, 347, 402, 424, 433, 452, 473, 516, 525, 553, 660, 662], "ζ = 3/4*": [57, 70, 83, 113, 122, 133, 171, 183, 195, 203, 223, 231, 256, 274, 281, 295, 306, 315, 347, 372, 385, 408, 420, 443, 463, 492, 535, 580, 649, 661], "ζ = 3/2": [72, 76, 88, 92, 106, 135, 148, 178, 186, 190, 212, 230, 246, 278, 295, 301, 306, 313, 358, 362, 385, 405, 414, 463, 482, 518, 530, 563, 627, 662]}, "(ζ, ζ, 0)": {"ζ = 0": [0, 0, 0, 121, 138, 155, 192, 201, 205, 215, 228, 229, 251, 261, 291, 294, 295, 320, 338, 347, 402, 424, 433, 452, 473, 516, 525, 553, 660, 662], "ζ = 1/3*": [66, 74, 83, 105, 117, 134, 160, 175, 185, 205, 212, 244, 249, 267, 292, 298, 310, 323, 347, 357, 383, 404, 422, 432, 477, 517, 535, 574, 635, 662], "ζ = 1/2": [72, 76, 88, 92, 106, 135, 148, 178, 186, 190, 212, 230, 246, 278, 295, 301, 306, 313, 358, 362, 385, 405, 414, 463, 482, 518, 530, 563, 627, 662]}, "(0, 0, ζ)": {"ζ = 0": [0, 0, 0, 138, 138, 140, 194, 201, 201, 228, 228, 246, 251, 251, 294, 294, 301, 320, 347, 347, 399, 424, 424, 456, 473, 473, 553, 553, 656, 661], "ζ = 3/4*": [46, 50, 78, 122, 129, 135, 179, 190, 200, 226, 229, 232, 260, 261, 279, 292, 294, 337, 342, 361, 413, 415, 422, 437, 456, 456, 559, 573, 655, 662], "ζ = 3/2": [72, 72, 95, 113, 113, 123, 170, 189, 189, 217, 229, 229, 256, 268, 268, 294, 294, 345, 357, 357, 412, 412, 424, 424, 430, 457, 576, 576, 653, 662]}}, "density_of_states": {"bin_width_cm-1": 40, "percent_of_modes": [0, 7, 9, 5, 10, 9, 7, 12, 6, 5, 8, 6, 3, 3, 3, 1, 6]}, "mean_frequency_cm-1": 309, "mean_frequency_by_element_cm-1": {"Ca": 223, "Bi": 105, "Sb": 230, "O": 384}, "debye_temperature_of_the_mean_frequency_K": 592, "widest_gap_cm-1": 42, "branch_groups": [{"branches": 28, "range_cm-1": [0, 585], "kinetic_energy_percent": {"O": 58, "Ca": 21, "Bi": 11, "Sb": 10}}, {"branches": 2, "range_cm-1": [627, 665], "kinetic_energy_percent": {"O": 94}}], "zero_point_energy_meV_per_atom": 57.4, "vibrational_free_energy_meV_per_atom": {"50 K": 57, "100 K": 55, "200 K": 45, "298 K": 26, "600 K": -70, "1000 K": -253}, "vibrational_entropy_J_per_K_mol_atoms": {"50 K": 1.7, "100 K": 5.8, "200 K": 14.7, "298 K": 22.1, "600 K": 37.6, "1000 K": 49.9}, "isochoric_heat_capacity_J_per_K_mol_atoms": {"50 K": 3.5, "100 K": 9.0, "200 K": 16.7, "298 K": 20.3, "600 K": 23.6, "1000 K": 24.4}, "isochoric_specific_heat_at_298_K_J_per_g_K": 0.4, "mean_on_site_force_constant_N_per_m": {"Ca": 133, "Bi": 196, "Sb": 527, "O": 161}, "rms_displacement_along_one_axis_at_298_K_Å": {"Ca": 0.085, "Bi": 0.076, "Sb": 0.062, "O": 0.092}, "rms_displacement_along_one_axis_at_0_K_Å": {"Ca": 0.047, "Bi": 0.031, "Sb": 0.03, "O": 0.059}, "rms_displacement_by_axis_at_298_K_Å": {"Ca": {"c": 0.091, "perpendicular to c": 0.081}, "Bi": {"c": 0.075, "perpendicular to c": 0.076}, "Sb": {"c": 0.065, "perpendicular to c": 0.06}, "O": {"c": 0.097, "perpendicular to c": 0.089}}}, "structure": {"cell": {"a": 5.733, "c": 14.983}, "sites": [["Ca", "3a", 0, 0, 0], ["Ca", "3a", 0, 0, 0.4904], ["Bi", "3a", 0, 0, 0.2196], ["Sb", "3a", 0, 0, 0.7064], ["O", "9b", 0.0155, 0.3912, 0.4386], ["O", "9b", 0.0721, 0.6899, 0.2853]], "relaxed_in": "r²SCAN", "starting_structure": "a calculated one from the Alexandria database"}, "ground_state": {"method": "r²SCAN", "program": "dft", "energy_above_hull_meV_per_atom": 43, "magnetic_order": "none"}, "notes_on_the_results": {"notes": ["For the interpolation, each force constant, apart from the dipoles' part, which is summed by Ewald's method, is shared among its pair's periodic images, with weights that fall as the seventh power of their distance, and the shares are then adjusted to meet Born and Huang's conditions of rotational invariance and zero stress. That leaves the modes at the superlattice's own wavevectors as they were calculated.", "The zone's boundary is listed only where a wave doubles the cell. The softest mode there has 62% of its kinetic energy on Bi, 21% on O and 14% on Ca, and moves the atoms mostly perpendicular to c.", "The dispersion's lines are in the reciprocal axes of the conventional cell, and run from Γ up to the wave that doubles the primitive cell. A point with * is interpolated, which is least sure for the lowest branches, and can make a real mode imaginary, or an imaginary one real. At ζ = 0 the longitudinal modes have their shift for that direction.", "The remaining notes are on the crystal's structure and ground state.", "Without spin–orbit coupling, a wide gap in r²SCAN of an oxide of Bi is typically within about 10% of the measured edge of absorption."]}, "run_times": {"this_property": ["r²SCAN single point, 21 runs (10 atoms, 128 k-points): 16 to 23 s each on 4 vCPUs (AMD EPYC), summing to 7.2 min.", "r²SCAN single point, 72 runs (20 atoms, 64 k-points): 9 to 19 s each on 16 vCPUs, summing to 14 min.", "r²SCAN DFPT permittivity and Born charges with their ground state (10 atoms, 4×4×4 k-mesh, further k-points of its own for the field's response): 9 s on 16 vCPUs (AMD EPYC).", "phonopy, phonon spectrum and thermal properties from given force constants (10 atoms): 4 s on 4 vCPUs (AMD EPYC).", "phonopy, phonon spectrum and thermal properties from given force constants (10 atoms): 23 s on 1 vCPU (Intel Xeon).", "phonopy, phonon density of states from given force constants (10 atoms): 10 s on 1 vCPU (Intel Xeon).", "phonopy, phonon dispersion from given force constants (10 atoms): 1 s on 1 vCPU (Intel Xeon).", "Together these used 4.3 vCPU-hours."]}}